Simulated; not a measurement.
{"formula": "Ba2NiRhGa6", "space_group": "R-3m", "property": "optical response and colour of a metal", "method": {"name": "r²SCAN", "program": "dft", "known_error": "In our tests on 21 metals, its reflectance near 633 nm missed the measured one by 4 percentage points in the median, but by 19 to 28 in copper, TiN and AuAl₂, and in an earlier test by 38 in VN."}, "notes": ["The spectrum is that of independent particles, without local fields or spin–orbit coupling. The free electrons' damping isn't calculated, but taken as 0.1 eV. The transitions between bands are smeared by 0.1 eV, and their lifetimes, which would smooth peaks and dips, are left out.", "A reflectance is a flat surface's at normal incidence, and the colour is that of its mirror reflection in daylight. They and ε are means over polarisations. The film is free-standing and has that mean ε, and the sunlight is AM1.5G. The sphere is far smaller than the wavelength, and a value for a range is a mean over photon energy.", "The lowest plasmon is taken as the first energy at which ε₁ rises through zero with an ε₂ under 2, or under 5 if that zero is sharp. The strongest peak of energy loss can lie far higher. Over 8 eV ε₁ often grazes zero, so the plasmon can be many eV wide, and another zero could have counted. Its energy hasn't been tested against measurement."], "values": {"unscreened_plasma_energy_of_free_electrons_eV": 2.3, "least_unscreened_plasma_energy_over_polarisations_eV": 2.21, "polarisation_of_plasmon_and_onset": "none, as they are those of the mean ε", "lowest_plasmon_eV": 12.07, "interband_onset_eV": null, "reflectance_percent": {"450 nm": 56, "550 nm": 56, "633 nm": 58, "650 nm": 57}, "permittivity_at_633_nm": {"ε1": 2.3, "ε2": 25}, "interband_ε2": {"0.5 eV": 39, "0.75 eV": 50, "1 eV": 35, "1.25 eV": 34, "1.5 eV": 29, "2 eV": 25, "3 eV": 14, "5 eV": 5.7}, "colour_CIELAB": {"L*": 80, "a*": 1, "b*": 1, "C*": 2}, "sunlight_absorbed_by_an_opaque_piece_percent": 42, "daylight_through_a_10_nm_film_percent": 20, "width_of_hyperbolic_range_eV": 0.0, "absorption_of_a_small_sphere_in_water_um2_per_um3": {"400 to 700 nm": 14, "700 to 1350 nm": 4.3}, "mean_interband_ε2_from_800_to_2500_nm": 39}, "structure": {"cell": {"a": 6.581, "c": 17.149}, "sites": [["Ba", "6c", 0, 0, 0.2874], ["Ni", "3a", 0, 0, 0], ["Rh", "3b", 0, 0, 0.5], ["Ga", "18h", 0.1364, 0.8636, 0.1087]], "relaxed_in": "r²SCAN", "starting_structure": "a calculated one from the Alexandria database"}, "ground_state": {"method": "r²SCAN", "program": "dft", "energy_above_hull_meV_per_atom": 50, "magnetic_order": "none"}, "notes_on_the_results": {"notes": ["The free electrons' plasma energy is 2.30 eV (2.4 across c and 2.2 along c). The mean ε₁ first rises through zero at 0.30 eV, but with an ε₂ of 50 that is too damped to count as a plasmon. The lowest zero that is sharp, or has little loss, is the plasmon at 12.07 eV.", "Up to 8 eV, the mean ε₂ of the transitions between bands has a local peak of 52 at 0.7 eV. It is already over 1 at 0.3 eV, the lowest energy that is looked at, so no onset is given. A clear window, in which it stays under 1 just above the plasmon, is looked for only where the plasmon lies under 5 eV.", "At 633 nm, by axis, ε is 8.1 + 27i across c and −9.1 + 20i along c. Depending on the polarisation, it reflects 55% across c and 64% along c, a contrast of 9 points.", "The absorption of a small sphere of it in water has no strong, clear peak between 0.5 and 5 eV, but rises to 86 μm² per μm³ by 5 eV. The sphere's plasmon needs ε₁ near −3.5 and a small ε₂.", "From 1.22 eV to 2.19 eV, ε₁ is negative for one polarisation and positive for another. But to count as hyperbolic it has to be larger in size than ε₂ in both, and no such range is 0.05 eV wide. Within that stretch it comes nearest at 1.86 eV, where ε is 9.2 + 25i across c and −8.4 + 23i along c."]}, "run_times": {"this_property": ["r²SCAN single point with independent-particle optics (10 atoms, 7×7×7 k-mesh, 149 bands, k·p interpolation between the k-points): 2.1 min on 4 vCPUs (AMD EPYC)."]}}